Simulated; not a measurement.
{"formula": "Mg4Ga3", "space_group": "P-3", "property": "Bader charges", "method": {"name": "r²SCAN, with Bader's analysis of the density", "program": "our DFT code", "known_error": "In our tests on over 100 crystals, our DFT code's and VASP's mean charges of an element differed by 0.01 e in the median, and by about 0.3 e at most, in perchlorates, where our DFT code's match a calculation with all the electrons."}, "notes": ["Sites are numbered by element in the order of the structure's list, and are given only where an element's atoms differ by 0.05 e or more.", "A Bader charge is not an oxidation state: in a salt it's usually smaller, and in an alloy it also counts how the atoms share the space.", "Our own script averages the atoms' charges, and gives any maximum of the density on a bond between two like atoms of a non-metal or metalloid to those atoms.", "Electrons between the atoms, as in an electride, count as an atom's unless the density has a maximum there."], "structure": {"cell": {"a": 11.686, "c": 3.464}, "sites": [["Mg", "6g", 0.0148, 0.2333, 0.2508], ["Mg", "6g", 0.119, 0.4996, 0.7542], ["Ga", "1a", 0, 0, 0], ["Ga", "2d", "1/3", "2/3", 0.2583], ["Ga", "6g", 0.1436, 0.7163, 0.2541]], "relaxed_in": "r²SCAN", "starting_structure": "a calculated one from the Alexandria database"}, "values": {"mean_charges_e": {"Mg": 1.47, "Ga": -1.96}, "charges_of_unlike_sites_e": {"Mg1": 1.44, "Mg2": 1.5, "Ga1": -2.55, "Ga2": -1.04, "Ga3": -2.17}, "mean_basin_volumes_Å3": {"Mg": 7.6, "Ga": 35.3}}, "ground_state": {"method": "r²SCAN", "program": "our DFT code", "energy_above_hull_meV_per_atom": 39, "magnetic_order": "none"}, "run_times": {"this_property": ["Our DFT code, r²SCAN single point with Bader charges (21 atoms, 288 k-points): 59 s on 16 vCPUs (Intel Xeon)."]}}